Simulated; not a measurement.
{"formula": "Mg4TeSe2S", "space_group": "P-4m2", "property": "spin–orbit splittings at the band edges", "method": {"name": "r²SCAN with spin–orbit coupling", "program": "dft", "known_error": "In our tests on 11 semiconductors with no atom heavier than tellurium, r²SCAN's split-off energies were typically 5% under the measured ones (in Carrier and Wei, arXiv:cond-mat/0403409), while its gaps are usually too narrow, and its spin splittings have had only one test against measurement (Sakano et al., arXiv:1205.3005)."}, "notes": ["The bands, and so the gap, were made self-consistent with spin–orbit coupling, with no atom moved.", "The remaining notes are on the crystal's structure and ground state.", "The gap in r²SCAN+rVV10 is typically 20 to 30% too narrow, by our tests."], "values": {"r²SCAN_gap_without_the_coupling_eV": 2.61, "r²SCAN_gap_with_the_coupling_eV": 2.56, "valence_top_at": "Γ", "conduction_bottom_at": "Γ", "valence_spin_splitting_meV": 0, "valence_spin_splitting_coefficient_α_eV_Å": "under 0.05", "conduction_spin_splitting_meV": 0, "conduction_spin_splitting_coefficient_α_eV_Å": "under 0.05"}, "structure": {"cell": {"a": 4.259, "c": 11.794}, "sites": [["Mg", "2g", 0, 0.5, 0.1467], ["Mg", "2g", 0, 0.5, 0.6077], ["Te", "1a", 0, 0, 0], ["Se", "2f", 0.5, 0.5, 0.2702], ["S", "1d", 0, 0, 0.5]], "relaxed_in": "r²SCAN+rVV10", "starting_structure": "a calculated one, made by putting other elements into a structure from the Materials Project or the Crystallography Open Database and relaxing it with the learned potential PET-OMat"}, "ground_state": {"method": "r²SCAN+rVV10", "program": "dft", "energy_above_hull_meV_per_atom": 48, "magnetic_order": "none"}, "notes_on_the_results": {"notes": ["Without the coupling, neither edge is a threefold level that lies clear of the other bands, so no split-off energy is given.", "Spins at the valence edge: the band's two branches lie within 1 meV of each other. Near Γ they have no splitting that is linear in k, or one with a coefficient under 0.05 eV Å.", "Spins at the conduction edge: the band's two branches lie within 1 meV of each other. Near Γ they have no splitting that is linear in k, or one with a coefficient under 0.05 eV Å."]}, "run_times": {"this_property": ["r²SCAN single point, 2 runs (8 atoms): 8 s (50 k-points) and 14 s (196 k-points) on 4 vCPUs (AMD EPYC).", "r²SCAN single point with band energies, 2 runs (8 atoms, 50 k-points): 8 s (bands at 11 k-points) and 14 s (bands at 41 k-points) on 4 vCPUs (AMD EPYC).", "r²SCAN+SOC single point with band energies (8 atoms, 50 k-points, with a search for the band edges over many further k-points): 22 s on 16 vCPUs (AMD EPYC).", "Together these used 8.8 vCPU-minutes."]}}